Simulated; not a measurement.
{"material": "amorphous Si₆₈Ca₃₂ oxynitride with 54% N", "nominal_atomic_percent": {"Ca": 13.78, "N": 30.75, "O": 26.2, "Si": 29.27}, "how_its_cells_were_made": "The learned potential PET-MAD-S 1.6 cooled 6 melts of about 98 atoms (starting temperature 3600 to 4200 K) at 80 to 93 K/ps, with its pressure corrected to DFT's, to 45% of their starting temperature, and then to 300 K in a few ps. VASP, in r²SCAN+rVV10 without spin, then relaxed each glass's atoms and volume at 0 K. Springs kept the hot anions from pairing. So fast a quench leaves more disorder than a real glass has, and the composition may really crystallise or unmix.", "cell": "Number 3 of 6. One cell's values scatter about the glass's.", "atoms_in_the_cell": {"Ca": 13, "N": 30, "O": 26, "Si": 29}, "structure": {"method": "A learned potential's quench, last relaxed in r²SCAN+rVV10 by our DFT code.", "cubic_cell_side_angstrom": 10.736, "positions_angstrom": {"Ca": [[2.42, 2.65, 3.34], [9.12, 5.45, 2.68], [6.25, 3.19, 2.21], [5.54, 8.75, 2.23], [0.56, 4.08, 6.18], [4.13, 4.83, 7.43], [2.08, 9.87, 4.94], [9.61, 0.97, 7.07], [6.42, 6.22, 9.93], [1.09, 7.36, 7.52], [2.75, 7.33, 10.69], [9.82, 2.39, 1.56], [8.11, 4.14, 7.81]], "N": [[6.08, 8.05, 5.68], [1.16, 5.67, 9.41], [10.01, 9.13, 0.21], [3.56, 3.77, 9.54], [5.2, 1.97, 0.17], [2.53, 4.96, 1.03], [10.12, 5.88, 4.76], [3.74, 8.54, 4.06], [1.77, 8.86, 1.87], [7.66, 10.36, 6.77], [4.91, 9.8, 0.18], [6.81, 0.34, 9.4], [2.67, 2.61, 7.31], [2.54, 8.7, 8.93], [3.08, 0.78, 9.5], [8.9, 6.61, 10.08], [10.01, 8.08, 3.04], [4.25, 4.1, 2.97], [3.44, 7.39, 6.73], [2.56, 10.65, 6.93], [1.65, 6.55, 3.32], [7.41, 6.78, 3.51], [7.56, 9.51, 3.92], [4.06, 6.94, 1.88], [5.43, 4.77, 0.66], [5.28, 1.22, 6.91], [4.96, 6.02, 4.93], [1.33, 2.89, 9.98], [6.81, 1.58, 4.29], [0.21, 6.47, 1.08]], "O": [[4.39, 6.74, 9.14], [3.24, 0.62, 1.56], [2.76, 4.34, 5.21], [9.83, 4.13, 10.41], [9.83, 5.87, 7.33], [0.48, 4.07, 2.52], [7.73, 2.08, 7.57], [0.77, 8.18, 5.41], [1.42, 0.57, 3.33], [5.21, 9.09, 8.27], [8.3, 3.54, 3.16], [6.1, 4.14, 8.93], [10.21, 3.02, 7.97], [7.57, 5.66, 5.99], [8.71, 8.01, 5.94], [5.35, 3.56, 5.42], [9.52, 2.58, 5.39], [8.97, 1.07, 3.25], [3.87, 1.47, 4.95], [7.18, 8.5, 9.85], [0.75, 0.44, 0.85], [7.77, 2.41, 0.56], [9.82, 1.36, 10.03], [6.86, 0.33, 1.72], [0.59, 10.49, 8.85], [7.86, 8.27, 1.46]], "Si": [[1.25, 5.43, 2.07], [7.43, 9.09, 5.74], [9.1, 6.4, 6.01], [10.62, 10.65, 10.32], [6.8, 0.78, 7.67], [0.29, 7.19, 4.25], [4.23, 4.54, 4.57], [4.1, 0.56, 0.13], [3.51, 1.27, 6.67], [4.16, 5.23, 1.69], [5.47, 1.92, 5.36], [5.96, 9.6, 9.62], [8.45, 2.36, 4.24], [6.78, 1.23, 0.16], [6.58, 6.54, 4.95], [8.27, 8.16, 3.09], [7.49, 0.32, 3.25], [2.1, 4.45, 10.18], [8.56, 8.14, 10.68], [5.14, 3.63, 10.18], [10.37, 5.78, 10.26], [10.47, 2.86, 9.51], [3.94, 8.02, 8.2], [0.14, 8.19, 1.55], [2.9, 7.66, 2.89], [4.4, 7.64, 5.38], [2.67, 2.38, 8.97], [1.83, 10.61, 1.95], [2.28, 10.29, 8.53]]}}, "density": {"method": "The volume that VASP's r²SCAN+rVV10 gave after the learned potential's quench.", "known_error": "It was 4% from the measured density (root mean square) in 45 oxide glasses and dense films.", "g_per_cm3": 2.91}, "thermal_conductivity": {"method": "Calculated by the harmonic theory of Allen and Feldman, in r²SCAN+rVV10 without spin, by our plane-wave PAW DFT code. That relaxed the cell's atoms again at its volume, to 0.003 eV/Å, and found its force constants by perturbation theory, at 500 eV and Γ. They were interpolated to 4×4×4 wavevectors, with the long-ranged forces of the Born charges. A mode's diffusivity sums its couplings to the others by the heat flux, and we gave that sum's delta function a Gaussian's standard deviation of 1.5 meV, which is four spacings of the lower half of the modes. The modes have Bose–Einstein statistics, and the structure is frozen at every temperature. Anharmonicity, the long free paths of sound waves, any electrons' heat and a film's interfaces are left out.", "known_error": "It usually reads low, and it failed its check on films. For about 55 bulk oxide glasses at room temperature, it gave a median 0.8 of the measured value, and 0.65 to 1.1 for eight in ten. About a quarter of those were measured as diffusivities, which we multiplied by our own heat capacities. For 19 oxide and nitride films the median was 0.8 too, but that range was 0.5 to 1.6, and it predicted the changes between one laboratory's films no better than assuming none. In–Zn and In–Ga–Zn oxides read 0.45 to 0.75, and no oxide of Hf or Zr could be checked. Other temperatures are nearly unchecked, and the cold values can be much lower still, as Si₃N₄'s was at 100 K.", "at_300_k_w_per_m_k": 0.979, "along_x_y_and_z_at_300_k_w_per_m_k": [0.964, 1.05, 0.92], "by_temperature_w_per_m_k": {"100 K": 0.447, "150 K": 0.652, "200 K": 0.798, "250 K": 0.902, "300 K": 0.979, "400 K": 1.08, "500 K": 1.14, "600 K": 1.18}}, "dielectric_response": {"method": "Perturbation theory in r²SCAN+rVV10 by our DFT code, on a shifted 2×2×2 mesh, with the ions' part from the harmonic modes at Γ. One soft mode can dominate that part in a cell.", "known_error": "These weren't themselves checked against measurements. In 356 oxide cells both constants were a median 2% above those of a method in VASP, whose static constant erred by about 25% against measured oxides. That one was 1.6 to 1.8 times too high for five of nine films with much La or Zr, and only 0.4 to 0.6 of the four highest measured constants, those of Nb₂O₅, SrTa₂O₆, LaLuO₃ and a bismuth borate.", "electronic_dielectric_constant": 3.39, "static_dielectric_constant": 9.14, "mean_born_charges_e": {"Ca": 2.41, "N": -2.32, "O": -1.96, "Si": 3.07}}, "run_times": ["r²SCAN+rVV10 relaxation, perturbation theory with a field and Allen–Feldman sums in our DFT code (98 atoms): 468 s on 16 vCPUs (AMD EPYC)."]}